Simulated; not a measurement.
{"what": "The passage of one Cd atom through monolayer h-BN with a single B vacancy.", "series": ["Metals through monolayer h-BN with a single B vacancy (the metal changes)", "Cd through openings in monolayer h-BN (the opening changes)"], "method": "Plane-wave PAW DFT in our DFT code, with a smooth cutoff about 510 eV, Gaussian smearing of 0.01 eV, a dipole correction and a search for lower electronic states at each minimum and top. Structures, and every value that names no other method, are from r²SCAN+rVV10 on Γ alone, at its own lattice constant. The values of HSE06+rVV10, rev-vdW-DF2, RPBE are single points at those structures, and not their own minima or saddles. HSE06's rVV10 has our DFT code's own fitted damping. RPBE has no dispersion. The periodic cell is neutral, with one guest, and the sheet free-standing, with no substrate, metal film or field. Energies are static, with no zero-point or thermal terms, and with collinear spin and no spin–orbit coupling.", "search": "The learned potential PET-MAD-S 1.6 proposed the structures: it dropped the atom on up to ten spots of each face (or of one, where they're alike) and put it at 16 random places in the sheet, all within 2.3 Å of the defect's middle, and relaxed 8 ways through, of which 1 had its minima relaxed in DFT. The minima and tops given here were then relaxed in r²SCAN+rVV10, with every atom free and the cell fixed, the tops by a climbing elastic band. The atom was also dropped into the widest channel in r²SCAN+rVV10 itself. The path is the lowest over all those hops, which may be joined through copies by symmetry. Hops that looked far lower than the highest weren't climbed. No path was tried on which the atom stays behind in place of one of the sheet's, so a lower route may exist.", "lab_check": "The barriers are unchecked, as we found no measured one for a metal's passage through a known opening. Against related measurements, mostly on supported sheets or bulk crystals, r²SCAN+rVV10 missed two of our marks. Taking a top under the free atom's energy plus 0.3 eV as passable, it gave 4 of 5 reported outcomes (3 of them inferred with DFT's help), but not the only one that was blocked, Au at bilayer silica. For K on graphene it gave a binding 46% (0.46 eV) stronger, and a height just over 7% lower, than those on graphite, against marks of 25% and 7%. It met our marks on 6 bond lengths in graphene's holes (1.2% off on average; 4 are EXAFS fits of N-doped carbon powders) and on adatoms' sites and magnetism (5 of 6 right, but not Co's site).", "known_errors": "The search can miss a lower path or minimum. A second one, with other random starts and twice the effort, moved 5 of 58 random cases' barriers by over 0.1 eV: one down by 0.4 eV (53%), and four up by 8 to 14%. Another learned potential led DFT to a barrier over 0.1 eV lower in 2 of 27 (by 4 to 5%), and to such a deeper minimum in 1 of 28 (by 7% of its binding). Cells about twice as large moved 10 barriers by 0.05 eV on average (1.5% of their mean, but 45% of the smallest), and their binding energies by up to 7%, though the cases that depend most on the k-mesh weren't among them. In 4 cases VASP, on the same structures, differed by up to 0.02 eV in the barrier (at most 8%) and up to 0.13 eV in the binding energy (29% of that one).", "definitions": "A minimum counts if the guest has pulled none of the sheet's atoms from its place and lies within 3.1 Å of the defect's axis, or else only where no other was found. A landing is the lowest such one that an atom dropped from that side relaxed into, which can lie within the sheet, or at which the proposed paths stopped at over 0.5 Å from the middle on that side, if the way from there has the same top. A barrier is the path's top over that landing, so it leaves out the energy to get away again afterwards. The binding energy is the free atom's and the empty sheet's, less that of the deepest minimum that counts, which needn't lie on the path. A height is over the sheet's middle plane, as that lies about the atom. The solid metal is hcp Cd.", "empty_sheet": {"cell": "N36B35", "unstrained_lattice_constant_A": 2.499, "faces_are_alike": true, "widest_straight_channel_radius_to_the_nuclei_A": 1.56, "buckling_A": 0.51, "cell_moment_muB": {"r²SCAN+rVV10": 1.0, "HSE06+rVV10": 1.0, "rev-vdW-DF2": 1.0, "RPBE": 1.0}, "highest_filled_and_lowest_empty_level_from_the_upper_vacuum_eV": {"r²SCAN+rVV10": [-6.07, -4.8], "HSE06+rVV10": [-6.62, -4.47]}, "about": "This is the lowest form that was found from starts near the plain cut. One whose atoms have hopped to other sites could be lower.", "largest_move_as_the_opening_relaxed_A": 0.3}, "free_atom_moment_muB": {"r²SCAN+rVV10": 0.0, "HSE06+rVV10": 0.0, "rev-vdW-DF2": 0.0, "RPBE": 0.0}, "outcome": "In r²SCAN+rVV10 the opening holds the atom 2.7 eV more tightly than the perfect sheet does, so getting away costs more than passing.", "energies": {"barrier_from_above_eV": {"r²SCAN+rVV10": 1.62, "HSE06+rVV10": 1.65, "rev-vdW-DF2": 1.71, "RPBE": 1.83}, "binding_energy_eV": {"r²SCAN+rVV10": 2.9, "HSE06+rVV10": 2.95, "rev-vdW-DF2": 2.73, "RPBE": 2.19}, "top_over_the_free_atom_eV": {"r²SCAN+rVV10": -1.28, "HSE06+rVV10": -1.29, "rev-vdW-DF2": -1.02, "RPBE": -0.37}, "deepest_minimum_over_the_solid_metal_eV": {"r²SCAN+rVV10": -1.57}, "top_over_the_solid_metal_eV": {"r²SCAN+rVV10": 0.05}, "deepest_minimum_over_an_adatom_on_the_perfect_sheet_eV": {"r²SCAN+rVV10": -2.73, "HSE06+rVV10": -2.78, "rev-vdW-DF2": -2.6, "RPBE": -2.31}, "top_over_an_adatom_on_the_perfect_sheet_eV": {"r²SCAN+rVV10": -1.11, "HSE06+rVV10": -1.13, "rev-vdW-DF2": -0.89, "RPBE": -0.49}}, "agreement": {"barrier_from_above": "The 4 functionals span 0.21 eV (13% of r²SCAN+rVV10's value), and agree on the sign.", "binding_energy": "The 4 functionals span 0.76 eV (26% of r²SCAN+rVV10's value), and agree on the sign.", "top_over_the_free_atom": "The 4 functionals span 0.92 eV (72% of r²SCAN+rVV10's value), and agree on the sign."}, "rates": {"about": "log₁₀ of the passages a second of an atom at the upper landing, by Arrhenius's law with an assumed, and not calculated, attempt frequency of 10¹³ per second. It leaves out getting away on the far side, and the atom's leaving by easier ways.", "at_100_C": {"r²SCAN+rVV10": -8.9, "HSE06+rVV10": -9.3, "rev-vdW-DF2": -10.1, "RPBE": -11.7, "spread_in_decades": 2.8}, "at_400_C": {"r²SCAN+rVV10": 0.9, "HSE06+rVV10": 0.6, "rev-vdW-DF2": 0.2, "RPBE": -0.7, "spread_in_decades": 1.6}}, "landing_from_above": {"height_A": 1.54, "nearest_neighbours_A": {"N": [2.06, 2.1, 2.11]}, "guest_hirshfeld_moment_muB": 0.06, "guest_bader_charge_e": 1.13, "largest_move_of_a_sheet_atom_A": 1.32, "cell_moment_muB": {"r²SCAN+rVV10": 1.0, "HSE06+rVV10": 1.0, "rev-vdW-DF2": 1.0, "RPBE": 1.0}, "highest_filled_and_lowest_empty_level_from_the_upper_vacuum_eV": {"r²SCAN+rVV10": [-4.99, -4.65], "HSE06+rVV10": [-5.52, -4.46]}}, "top_of_the_path": {"height_A": -0.08, "nearest_neighbours_A": {"N": [1.96, 1.97, 2.0], "B": [2.48]}, "guest_hirshfeld_moment_muB": 0.14, "guest_bader_charge_e": 1.13, "largest_move_of_a_sheet_atom_A": 1.12, "cell_moment_muB": {"r²SCAN+rVV10": 1.0, "HSE06+rVV10": 1.0, "rev-vdW-DF2": 1.0, "RPBE": 1.0}, "highest_filled_and_lowest_empty_level_from_the_upper_vacuum_eV": {"r²SCAN+rVV10": [-6.1, -5.23], "HSE06+rVV10": [-6.68, -5.15]}, "energy_of_bending_the_sheet_alone_eV": 1.41}, "path": {"about": "From above to below, in r²SCAN+rVV10. Energies count from the landing from above, and the images' include the smearing's entropy.", "steps": [{"minimum_eV": 0.0, "height_A": 1.54, "nearest_neighbours_A": {"N": [2.06, 2.1, 2.11]}}, {"hop": "climbed", "top_eV": 1.62, "images_height_A": [1.54, 1.53, 1.47, 1.21, -0.08, -1.4, -1.53, -1.54], "images_eV": [0.0, 0.01, 0.16, 0.55, 1.62, 0.3, 0.02, 0.0], "images_cell_moment_muB": [1.0, 1.0, 1.0, 1.0, 1.0, 1.0, 1.0, 1.0]}, {"minimum_eV": 0.0, "height_A": -1.54, "nearest_neighbours_A": {"N": [2.06, 2.1, 2.11]}}], "crosses_this_far_from_the_axis_A": 0.2}, "structures": {"about": "Cartesian positions in Å, from r²SCAN+rVV10, of the guest and of 24 of the sheet's atoms about its way.", "cell": [[14.996, 0.0, 0.0], [-7.498, 12.987, 0.0], [0.0, 0.0, 14.0]], "empty": ["N 1.34 -0.78 0.00", "B -1.26 2.16 0.10", "N 0.02 1.59 0.26", "N -1.25 3.62 0.09", "B 1.22 -2.18 0.00", "N 2.50 -2.89 0.01", "B 2.50 0.03 0.00", "N 3.75 -0.72 -0.01", "B 1.28 2.18 0.10", "N 2.52 1.46 0.01", "B 0.00 4.34 0.08", "N 1.26 3.63 0.08", "B 3.74 -2.16 0.00", "B 3.76 2.18 0.00", "N -3.76 -0.73 -0.09", "B -3.75 -2.17 -0.08", "N -2.51 -2.91 -0.08", "B -2.50 0.01 -0.10", "N -1.37 -0.81 -0.26", "B -3.75 2.16 0.00", "N -2.50 1.44 0.00", "B 0.00 -4.35 0.00", "B -1.25 -2.20 -0.10", "N -0.01 -2.91 -0.02"], "landing_from_above": ["Cd 0.03 0.01 2.01", "N 1.47 -0.80 0.70", "B -1.26 2.19 0.41", "N 0.05 1.67 0.71", "N -1.25 3.61 0.10", "B 1.26 -2.19 0.40", "N 2.50 -2.89 0.10", "B 2.56 0.01 0.29", "N 3.78 -0.72 0.00", "B 1.28 2.22 0.29", "N 2.52 1.46 0.20", "B 0.00 4.33 -0.03", "N 1.27 3.63 0.00", "B 3.75 -2.17 -0.02", "B 3.76 2.17 -0.02", "N -3.78 -0.73 0.06", "B -3.76 -2.17 -0.04", "N -2.52 -2.91 0.05", "B -2.58 -0.06 0.54", "N -1.55 -0.90 1.05", "B -3.74 2.15 0.17", "N -2.50 1.42 0.44", "B -0.01 -4.31 0.15", "B -1.34 -2.20 0.53", "N -0.02 -2.88 0.43"], "top_of_the_path": ["Cd 0.12 0.13 -0.22", "N 1.60 -0.85 -1.08", "B -1.25 2.24 0.57", "N 0.00 1.69 0.96", "N -1.27 3.67 0.39", "B 1.35 -2.22 -0.75", "N 2.55 -2.93 -0.39", "B 2.59 -0.03 -0.41", "N 3.80 -0.74 -0.16", "B 1.24 2.23 0.47", "N 2.45 1.41 0.04", "B 0.00 4.36 0.34", "N 1.26 3.66 0.32", "B 3.78 -2.19 -0.21", "B 3.72 2.15 0.06", "N -3.79 -0.73 0.03", "B -3.77 -2.18 -0.09", "N -2.53 -2.92 -0.31", "B -2.57 0.01 -0.12", "N -1.57 -0.80 -0.75", "B -3.74 2.16 0.23", "N -2.47 1.43 0.25", "B 0.00 -4.32 -0.41", "B -1.31 -2.20 -0.60", "N 0.01 -2.87 -0.65"]}, "run_times": ["relaxation with r²SCAN+rVV10 in our DFT code (2 atoms): 4 s on 8 vCPUs (AMD EPYC).", "starting structures, relaxed by the learned potential PET-MAD-S 1.6 (71 atoms): 75 s on 4 vCPUs (AMD EPYC).", "r²SCAN+rVV10 relaxations in our DFT code, with searches for lower electronic states, 17 runs (71 to 72 atoms): 71 to 589 s each on 16 vCPUs (AMD EPYC, Intel Xeon).", "a search for resting places and paths, by the learned potential PET-MAD-S 1.6 (72 atoms): 326 s on 8 vCPUs (AMD EPYC).", "r²SCAN+rVV10 climbing elastic band in our DFT code, with a search for lower electronic states at its top (72 atoms): 762 s on 16 vCPUs (Intel Xeon).", "single points in our DFT code, with searches for lower electronic states, by r²SCAN+rVV10, rev-vdW-DF2, RPBE, 4 runs (1 to 72 atoms): 33 to 210 s each on 16 vCPUs (AMD EPYC, Intel Xeon).", "HSE06+rVV10 single point in our DFT code, started from r²SCAN+rVV10's, with searches for lower electronic states, 2 runs (72 atoms): 277 to 1,377 s each on 16 vCPUs (AMD EPYC, Intel Xeon).", "single points in our DFT code, with searches for lower electronic states, by r²SCAN+rVV10 (71 atoms): 136 s on 16 vCPUs (Intel Xeon).", "HSE06+rVV10 single point in our DFT code, started from r²SCAN+rVV10's, with searches for lower electronic states, 2 runs (1 to 71 atoms): 11 to 27 s each on one H200.", "r²SCAN+rVV10 relaxation of the solid metal in our DFT code (2 atoms): 16 s on 8 vCPUs (Intel Xeon)."]}